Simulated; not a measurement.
{"material": "amorphous WO₃", "defect": "Co in place of W", "method": "These results are calculated by density functional theory, in the hybrid HSE06 unless a key names another functional. The film is modelled by 6 periodic cells, with no surface, which were chosen from 7 for a low energy and a wide gap. First the learned potential PET-MAD-S 1.6 quenched them from the melt at about 70 K/ps, with springs to keep hot anions from pairing. r²SCAN then aged each by keeping whichever of over 100 local disturbances lowered it, and r²SCAN+rVV10 relaxed it to zero stress. Plain r²SCAN then relaxed its atoms once more. Each site is a random W atom of a cell. The film only relaxes about the defect, and isn't melted or annealed with it, so an impurity that was there during growth may be bonded otherwise. Our plane-wave PAW DFT code relaxed each charge at fixed volume and spin, first in r²SCAN (500 eV) from distorted starts and from the neighbouring charges' structures, and then in HSE06 (450 eV) from the best of those, at Γ. Spin–orbit coupling and zero-point motion are left out. Charged cells have Kumagai and Oba's correction, and vertical levels that of Gake et al., both in our own code, with the film's dielectric constants from perturbation theory in r²SCAN, at Γ in one to three of its cells.", "known_error": "In our tests, mostly on vacancies, H and main-group guests in oxides and nitrides, a site's thermodynamic level in HSE06 moved by 0.05 eV in VASP at the same structures (root mean square), by 0.2 in a cell four times as large, and by 0.2 with 60% more starts, which moved a mean of six sites by 0.1. Most hardly moved, and a few by 1 eV or more. Those starts moved HSE06's vertical levels by 0.4 eV, and formation energies in both HSE06 and r²SCAN by 0.2, apart from two sites in Si₃N₄. Where we compared them, HSE06's gaps of such cells lay from about 1.5 eV under measured ones (SiO₂ and AlN) to about 1 over (Nb₂O₅), so whether a level near an edge is in a real film's gap isn't settled.", "check_against_measurements": "In HSE06, eleven vertical levels in amorphous oxides were 0.9 eV from measured absorption, photoemission and detrapping energies (root mean square), which misses our bar of 0.6, though an absorption also has the attraction that these leave out. The error in a change was 1.2 eV, against 2.1 for predicting none. HSE06's thermodynamic levels in two silicate glasses failed against redox potentials in melts: under 80% of pairs were in order, and changes were worse than predicting none. A melt compensates each charge and these cells don't, and the errors follow the defect's charge, by about 1 eV for each unit.", "definitions": "A level is the Fermi level at which two relaxed charges are equal in energy, whatever barrier lies between them. A vertical level keeps the atoms of its first charge, and has no attraction between electron and hole. Each method's edges are its own highest filled and lowest empty levels of the same cell with nothing added. They can be tail states, and they and the film's own traps can lie on the miscoordinated atoms that a fast quench leaves. U is the level at which a charge gains an electron less that at which it loses one. It is given only at sites where every carrier is on or beside the defect, and the spin on the Co changes in both steps with no bond between anions made or broken, so its mean needn't be the difference of the mean levels. A carrier counts as spread if under about half of it lies in a sphere of 15 atoms' volume. So small a cell can't hold a shallow, hydrogen-like state. A state with no unpaired electron is spin-restricted. Each method has its own state of each charge, which is the lowest that it found, except that one with a spread carrier has to be 0.7 eV lower to count, and one with a carrier trapped elsewhere 0.5 eV. Charges that weren't tried can be lower, as the film itself can trap further carriers. A bond is any contact within 0.45 Å of the covalent radii's sum that no third atom bridges at over 80°. Formation energies have the Fermi level at the method's own valence edge, and exchange atoms with fcc Co and bcc W. They leave out what the glass itself gained, where undoing the defect shows a gain. If the Co held all the change, its formal valence would be the charge plus 6. An atom's spin or share is that in its Voronoi cell.", "charges_tried": ["0", "−1", "−2", "−3", "−4"], "charges_left_out_as_too_large_for_the_cell": ["−5"], "site": "1 of 6", "place_angstrom": [4.83, 11.04, 11.89], "bonds_of_the_W_that_was_there_in_r2scan": "O at 1.69, O at 1.80, O at 1.87, O at 1.97, O at 2.02, O at 2.49 Å", "the_host_cells_atoms_by_number_of_bonds_in_r2scan": {"O": {"1": 15, "2": 64, "3": 2}, "W": {"4": 1, "5": 11, "6": 15}}, "structure_before_relaxing_made_from_the_r2scan_host": {"lattice_angstrom": [[7.698, -0.561, 0.898], [-0.561, 14.321, 0.004], [0.907, 0.011, 14.801]], "positions_angstrom": {"O1": [1.35, 9.5, 7.92], "O2": [3.73, 1.76, 2.95], "O3": [6.06, 6.35, 1.94], "O4": [3.58, 9.76, 12.14], "O5": [6.29, 10.19, 11.89], "O6": [10.1, 3.61, 9.81], "O7": [5.3, 1.0, 10.21], "O8": [7.81, 2.11, 10.06], "O9": [10.26, 9.09, 4.66], "O10": [-0.92, -0.09, 4.93], "O11": [8.85, 5.37, 15.01], "O12": [6.98, 7.35, 10.54], "O13": [1.47, 10.93, 5.85], "O14": [10.16, 1.88, 11.82], "O15": [6.04, 0.47, 13.98], "O16": [12.64, 7.96, 5.04], "O17": [3.41, 7.59, 2.33], "O18": [2.94, 11.73, 7.85], "O19": [9.33, 4.67, 7.25], "O20": [7.71, 2.51, 12.82], "O21": [6.68, 5.74, 7.9], "O22": [13.32, 10.51, 4.89], "O23": [8.38, 12.3, 5.19], "O24": [4.68, 11.65, 13.75], "O25": [2.79, 12.42, 12.19], "O26": [9.25, 10.91, 2.98], "O27": [7.54, -0.59, 10.08], "O28": [14.45, 11.84, 2.8], "O29": [15.32, 9.04, 5.65], "O30": [7.5, 1.92, 3.49], "O31": [13.77, 7.51, 7.34], "O32": [2.96, 8.09, 13.92], "O33": [8.05, 4.69, 2.91], "O34": [3.86, 0.63, 12.33], "O35": [0.86, 11.74, 9.44], "O36": [11.8, 11.4, 2.44], "O37": [4.53, 11.26, 10.05], "O38": [1.59, 0.71, 1.72], "O39": [5.66, 7.35, 14.58], "O40": [6.41, 5.96, 4.95], "O41": [5.16, 14.16, 3.34], "O42": [6.26, 4.53, 14.89], "O43": [10.97, 11.66, 4.98], "O44": [2.15, 10.61, 14.28], "O45": [1.21, 7.3, 3.85], "O46": [2.71, 8.28, 6.01], "O47": [2.48, 6.06, 0.59], "O48": [1.61, 8.01, 11.43], "O49": [3.02, 2.79, 6.29], "O50": [3.92, 9.3, 8.51], "O51": [3.57, -0.01, 6.26], "O52": [0.04, 13.15, 12.0], "O53": [5.75, 1.41, 7.74], "O54": [0.39, 8.53, 13.76], "O55": [9.5, 4.7, 12.18], "O56": [-0.97, 11.02, 7.58], "O57": [8.79, 0.45, 14.3], "O58": [4.68, 4.62, 6.33], "O59": [1.46, 1.26, 4.37], "O60": [5.32, 12.97, 8.17], "O61": [3.41, 4.15, 13.48], "O62": [2.15, 3.82, 3.98], "O63": [4.08, 6.82, 7.68], "O64": [5.48, 3.75, 3.25], "O65": [5.77, 1.68, 1.38], "O66": [7.61, 4.64, 10.55], "O67": [0.95, 3.47, 14.45], "O68": [15.32, 14.36, 8.68], "O69": [1.82, 7.13, 9.02], "O70": [3.18, 13.22, 14.75], "O71": [7.22, 6.05, 12.89], "O72": [12.82, 10.08, 7.37], "O73": [0.56, 13.01, 6.88], "O74": [9.86, 2.79, 2.2], "O75": [5.25, 1.82, 5.08], "O76": [3.35, 1.48, 8.54], "O77": [2.06, 13.84, 10.21], "O78": [3.59, 6.15, 4.65], "O79": [10.97, 9.08, 1.63], "O80": [5.22, 13.01, 11.88], "O81": [1.01, 10.56, 11.9], "W82": [2.88, 4.51, 5.45], "W83": [3.47, 1.08, 10.26], "W84": [5.54, 6.21, 6.75], "W85": [8.1, 6.28, 11.2], "W86": [1.76, 9.12, 12.82], "W87": [7.0, 0.78, 9.23], "W88": [1.99, 2.05, 2.68], "W89": [13.01, 11.81, 3.7], "W90": [4.63, 11.38, 8.18], "W91": [3.36, 11.4, 15.31], "W92": [4.3, 1.49, 6.63], "W93": [13.62, 8.93, 6.13], "W94": [6.47, 5.24, 3.3], "W95": [7.61, 1.66, 14.37], "W96": [0.75, 11.34, 7.63], "W97": [2.8, 7.82, 4.11], "W98": [1.26, 12.29, 11.23], "W99": [5.77, 1.7, 3.2], "W100": [2.71, 8.23, 7.85], "W101": [3.22, 7.78, 0.5], "W102": [7.18, 5.96, 14.72], "W103": [0.7, -0.03, 5.43], "W104": [4.22, 13.72, 13.23], "W105": [9.05, 3.36, 11.13], "W106": [2.44, 4.53, 14.81], "W107": [9.48, 10.79, 4.98], "Co108": [4.83, 11.04, 11.89]}}, "gap_in_hse06_ev": 3.86, "gap_in_r2scan_ev": 2.8, "levels": [{"charges": "0/−1", "above_valence_edge_in_hse06_ev": 2.42, "below_conduction_edge_in_hse06_ev": 1.43, "above_valence_edge_in_r2scan_ev": 1.2}, {"charges": "−1/−2", "above_valence_edge_in_hse06_ev": 2.47, "below_conduction_edge_in_hse06_ev": 1.38, "above_valence_edge_in_r2scan_ev": 1.44, "notes_on_hse06": ["Here neither charge is the lowest anywhere in the gap."]}, {"charges": "−2/−3", "above_valence_edge_in_hse06_ev": 1.72, "below_conduction_edge_in_hse06_ev": 2.13, "above_valence_edge_in_r2scan_ev": 1.43, "notes_on_hse06": ["Here neither charge is the lowest anywhere in the gap."]}, {"charges": "−3/−4", "above_valence_edge_in_hse06_ev": 2.18, "below_conduction_edge_in_hse06_ev": 1.68, "above_valence_edge_in_r2scan_ev": 1.88}, {"charges": "−1/−3", "above_valence_edge_in_hse06_ev": 2.1, "below_conduction_edge_in_hse06_ev": 1.76, "above_valence_edge_in_r2scan_ev": 1.44, "notes_on_hse06": ["Here neither charge is the lowest anywhere in the gap."]}, {"charges": "0/−4", "above_valence_edge_in_hse06_ev": 2.2, "below_conduction_edge_in_hse06_ev": 1.66, "above_valence_edge_in_r2scan_ev": 1.49}], "vertical_levels": [{"from_charge": "0", "to_charge": "−1", "above_valence_edge_in_hse06_ev": 3.8, "below_conduction_edge_in_hse06_ev": 0.05}, {"from_charge": "−1", "to_charge": "0", "above_valence_edge_in_hse06_ev": 1.31, "below_conduction_edge_in_hse06_ev": 2.55}, {"from_charge": "−2", "to_charge": "−1", "above_valence_edge_in_hse06_ev": 0.21, "below_conduction_edge_in_hse06_ev": 3.64}, {"from_charge": "−2", "to_charge": "−3", "above_valence_edge_in_hse06_ev": 4.04, "below_conduction_edge_in_hse06_ev": -0.19, "notes_on_hse06": ["Here it lies within the conduction band."]}, {"from_charge": "−3", "to_charge": "−2", "above_valence_edge_in_hse06_ev": 0.36, "below_conduction_edge_in_hse06_ev": 3.5}, {"from_charge": "−3", "to_charge": "−4", "above_valence_edge_in_hse06_ev": 3.74, "below_conduction_edge_in_hse06_ev": 0.11}, {"from_charge": "−4", "to_charge": "−3", "above_valence_edge_in_hse06_ev": 1.12, "below_conduction_edge_in_hse06_ev": 2.74}], "u_by_charge_in_hse06_ev": {"−3": 0.46}, "states_in_hse06": [{"charge": "0", "unpaired_electrons": 3, "carriers": "on or beside the defect", "lowest_of_the_charges_tried_at_fermi_levels": "below 2.20 eV", "formation_energy_in_r2scan_ev": 7.77, "bonds_of_the_added_Co": "O at 1.83, O at 1.83, O at 1.85, O at 1.88, O at 2.06 Å", "new_bonds_between_anions": ["O4–O5 at 1.28 Å"], "atoms_with_most_spin": [{"atom": "Co108", "spin": 1.94}, {"atom": "O5", "spin": 0.63, "from_the_added_atom_angstrom": 2.6, "bonds": "O at 1.28 Å"}, {"atom": "O4", "spin": 0.26, "from_the_added_atom_angstrom": 1.8, "bonds": "O at 1.28, Co at 1.85, W at 2.44 Å"}], "other_minima": [{"uncorrected_energy_over_this_in_hse06_ev": 1.52, "unpaired_electrons": 3}, {"uncorrected_energy_over_this_in_hse06_ev": 1.87, "unpaired_electrons": 3}], "unpaired_electrons_tried_in_either_method": [1, 3], "starts": {"HSE06": 4, "r²SCAN": 18}, "largest_force_ev_per_angstrom": 0.027, "relaxed_positions_of_atoms_that_moved_over_0.15_angstrom": {"O3": [5.92, 6.25, 1.89], "O4": [3.87, 9.7, 12.08], "O5": [4.79, 8.81, 12.01], "O12": [7.11, 7.42, 10.57], "O13": [1.66, 11.01, 5.87], "O18": [2.99, 11.61, 8.08], "O30": [7.45, 2.04, 3.56], "O37": [4.87, 11.12, 10.1], "O42": [6.25, 4.39, 14.77], "O47": [2.35, 6.14, 0.64], "O54": [0.25, 8.59, 13.77], "O56": [-0.77, 10.77, 7.49], "O69": [1.93, 7.14, 9.12], "O75": [5.2, 1.67, 5.06], "O80": [5.21, 13.17, 11.88], "W86": [1.66, 9.1, 12.94], "W90": [4.71, 11.34, 8.33], "Co108": [4.6, 11.38, 11.9]}}, {"charge": "−1", "unpaired_electrons": 4, "carriers": "on or beside the defect", "formation_energy_in_r2scan_ev": 8.97, "correction_included_in_hse06_ev": 0.14, "bonds_of_the_added_Co": "O at 1.91, O at 1.99, O at 2.01, O at 2.06, O at 2.13 Å", "new_bonds_between_anions": ["O4–O5 at 1.31 Å"], "atoms_with_most_spin": [{"atom": "Co108", "spin": 2.71}, {"atom": "O5", "spin": 0.7, "from_the_added_atom_angstrom": 2.7, "bonds": "O at 1.31 Å"}, {"atom": "O4", "spin": 0.35, "from_the_added_atom_angstrom": 2.0, "bonds": "O at 1.31, Co at 1.99, W at 2.23 Å"}], "other_minima": [{"uncorrected_energy_over_this_in_hse06_ev": 0.46, "unpaired_electrons": 2}, {"uncorrected_energy_over_this_in_hse06_ev": 0.6, "unpaired_electrons": 2}, {"uncorrected_energy_over_this_in_hse06_ev": 0.84, "unpaired_electrons": 2}, {"uncorrected_energy_over_this_in_hse06_ev": 0.94, "unpaired_electrons": 4}, {"uncorrected_energy_over_this_in_hse06_ev": 0.96, "unpaired_electrons": 2}, {"uncorrected_energy_over_this_in_hse06_ev": 1.2, "unpaired_electrons": 2}], "unpaired_electrons_tried_in_either_method": [0, 2, 4], "starts": {"HSE06": 9, "r²SCAN": 29}, "largest_force_ev_per_angstrom": 0.022, "relaxed_positions_of_atoms_that_moved_over_0.15_angstrom": {"O1": [1.51, 9.44, 7.9], "O3": [5.94, 6.27, 1.9], "O4": [3.71, 9.58, 12.11], "O5": [4.61, 8.63, 11.98], "O12": [7.13, 7.43, 10.57], "O13": [1.66, 11.0, 5.85], "O15": [5.84, 0.68, 14.08], "O18": [3.01, 11.61, 8.04], "O30": [7.45, 2.06, 3.6], "O32": [2.83, 8.09, 14.03], "O37": [4.98, 11.13, 10.0], "O45": [1.25, 7.37, 3.99], "O46": [2.88, 8.21, 6.04], "O50": [4.05, 9.2, 8.54], "O52": [0.01, 13.01, 11.94], "O56": [-0.71, 10.75, 7.44], "O57": [8.58, 0.44, 14.26], "O69": [1.95, 7.12, 9.13], "O75": [5.18, 1.69, 5.07], "O80": [5.24, 13.29, 11.98], "W90": [4.75, 11.39, 8.28], "W91": [3.43, 11.48, 15.21], "W96": [0.9, 11.36, 7.57], "Co108": [4.63, 11.33, 11.87]}}, {"charge": "−2", "unpaired_electrons": 3, "carriers": "on or beside the defect", "formation_energy_in_r2scan_ev": 10.41, "correction_included_in_hse06_ev": 0.28, "bonds_of_the_added_Co": "O at 1.56, O at 1.94, O at 1.97, O at 2.04, O at 2.08, O at 2.15 Å", "atoms_with_most_spin": [{"atom": "Co108", "spin": 2.08}, {"atom": "O5", "spin": 0.75, "from_the_added_atom_angstrom": 1.6, "bonds": "Co at 1.56 Å"}], "other_minima": [{"uncorrected_energy_over_this_in_hse06_ev": 0.13, "unpaired_electrons": 3}, {"uncorrected_energy_over_this_in_hse06_ev": 0.19, "unpaired_electrons": 5}, {"uncorrected_energy_over_this_in_hse06_ev": 0.26, "unpaired_electrons": 3}, {"uncorrected_energy_over_this_in_hse06_ev": 1.11, "unpaired_electrons": 3, "carriers": "some trapped elsewhere in the film"}, {"uncorrected_energy_over_this_in_hse06_ev": 1.12, "unpaired_electrons": 5, "carriers": "some trapped elsewhere in the film"}], "unpaired_electrons_tried_in_either_method": [1, 3, 5], "starts": {"HSE06": 7, "r²SCAN": 30}, "largest_force_ev_per_angstrom": 0.052, "relaxed_positions_of_atoms_that_moved_over_0.15_angstrom": {"O1": [1.81, 9.54, 8.07], "O2": [3.52, 2.06, 3.15], "O3": [6.3, 6.47, 2.01], "O4": [3.6, 10.18, 12.02], "O5": [6.1, 9.75, 11.88], "O6": [10.11, 3.78, 9.79], "O7": [5.18, 1.18, 10.14], "O8": [7.8, 2.33, 9.88], "O9": [10.34, 9.03, 4.81], "O10": [-1.14, -0.45, 4.21], "O11": [9.02, 5.43, 15.04], "O12": [7.29, 7.63, 10.5], "O13": [1.58, 10.85, 5.92], "O14": [9.94, 2.0, 11.7], "O15": [5.76, 0.8, 13.77], "O16": [12.66, 7.69, 5.03], "O17": [3.1, 7.4, 2.4], "O18": [3.39, 11.65, 7.85], "O19": [9.2, 4.59, 7.31], "O20": [7.57, 2.72, 12.73], "O21": [6.62, 5.26, 7.86], "O22": [13.26, 10.21, 4.95], "O23": [8.24, 12.08, 5.37], "O24": [5.08, 11.15, 14.03], "O25": [2.09, 13.04, 12.55], "O26": [9.44, 10.91, 3.09], "O27": [7.25, -0.36, 9.92], "O28": [14.5, 12.02, 3.4], "O29": [15.41, 8.86, 5.64], "O30": [7.31, 1.85, 3.43], "O31": [13.94, 7.11, 7.25], "O32": [3.33, 8.19, 13.83], "O34": [3.64, 1.02, 12.22], "O35": [1.32, 11.74, 9.5], "O36": [12.0, 11.33, 2.7], "O37": [5.15, 11.43, 9.96], "O38": [1.74, 0.64, 1.69], "O39": [5.86, 7.55, 14.88], "O40": [6.39, 5.6, 4.95], "O41": [4.73, 14.26, 3.16], "O42": [6.42, 4.88, 14.8], "O43": [10.96, 11.65, 5.14], "O44": [2.46, 10.68, 14.31], "O45": [1.15, 7.37, 4.24], "O46": [2.99, 8.17, 6.14], "O47": [2.66, 5.93, 0.43], "O48": [1.87, 8.22, 11.37], "O49": [2.76, 2.64, 6.14], "O50": [4.35, 9.24, 8.62], "O51": [3.97, 0.06, 6.43], "O52": [-0.58, 12.79, 11.35], "O53": [5.65, 1.93, 7.77], "O54": [0.77, 8.61, 13.73], "O56": [-0.53, 10.87, 7.66], "O57": [8.44, 0.51, 14.08], "O58": [4.47, 4.41, 6.33], "O59": [1.16, 0.95, 4.32], "O60": [6.0, 12.51, 7.49], "O61": [3.37, 3.91, 13.54], "O62": [1.74, 3.79, 4.03], "O63": [4.29, 6.68, 7.81], "O64": [5.48, 3.81, 2.96], "O65": [5.56, 1.77, 1.25], "O66": [7.67, 4.91, 10.57], "O68": [14.81, 14.28, 8.39], "O69": [2.07, 7.15, 9.06], "O70": [3.49, 13.16, 14.77], "O71": [7.41, 6.37, 12.9], "O72": [13.07, 9.62, 7.42], "O73": [0.78, 13.12, 6.94], "O74": [9.66, 2.67, 2.23], "O75": [5.22, 1.96, 5.01], "O76": [3.24, 1.59, 8.48], "O77": [1.88, 14.03, 10.24], "O78": [3.46, 5.99, 4.66], "O79": [10.92, 8.92, 1.98], "O80": [4.67, 12.95, 12.11], "O81": [1.01, 10.71, 11.98], "W82": [2.64, 4.42, 5.42], "W83": [3.32, 1.23, 10.2], "W84": [5.53, 5.89, 6.77], "W85": [8.31, 6.52, 11.24], "W86": [2.14, 9.38, 12.74], "W87": [6.85, 1.07, 9.12], "W88": [1.77, 1.92, 2.78], "W89": [13.01, 11.78, 4.15], "W90": [5.02, 11.17, 8.23], "W91": [3.87, 11.25, 15.27], "W92": [4.3, 1.7, 6.57], "W93": [13.74, 8.57, 6.13], "W95": [7.38, 1.8, 14.22], "W96": [1.1, 11.46, 7.56], "W98": [1.08, 12.38, 11.21], "W99": [5.57, 1.68, 3.06], "W100": [3.01, 8.26, 7.96], "W102": [7.45, 6.25, 14.74], "W103": [0.19, -0.34, 5.35], "W104": [3.83, 14.01, 13.18], "W105": [9.03, 3.58, 11.05], "Co108": [5.31, 11.1, 11.96]}}, {"charge": "−3", "unpaired_electrons": 4, "carriers": "on or beside the defect", "formation_energy_in_r2scan_ev": 11.84, "correction_included_in_hse06_ev": 0.52, "bonds_of_the_added_Co": "O at 1.74, O at 1.96, O at 1.97, O at 2.02, O at 2.08 Å", "atoms_with_most_spin": [{"atom": "Co108", "spin": 3.14}, {"atom": "O4", "spin": 0.46, "from_the_added_atom_angstrom": 1.7, "bonds": "Co at 1.74, W at 2.02 Å"}], "unpaired_electrons_tried_in_either_method": [0, 2, 4], "starts": {"HSE06": 2, "r²SCAN": 26}, "largest_force_ev_per_angstrom": 0.025, "relaxed_positions_of_atoms_that_moved_over_0.15_angstrom": {"O1": [1.75, 9.59, 8.11], "O2": [3.42, 2.06, 3.18], "O3": [6.22, 6.5, 2.02], "O4": [3.94, 9.97, 12.07], "O5": [7.05, 11.75, 12.29], "O6": [10.13, 3.76, 9.66], "O7": [5.06, 1.58, 10.13], "O8": [7.79, 2.28, 9.89], "O9": [10.28, 9.05, 4.82], "O10": [-1.21, -0.46, 4.22], "O11": [8.97, 5.47, 15.1], "O12": [7.27, 7.58, 10.6], "O13": [1.61, 10.9, 5.92], "O14": [9.95, 1.98, 11.63], "O15": [5.56, 0.87, 13.91], "O16": [12.61, 7.69, 5.06], "O17": [3.03, 7.39, 2.41], "O18": [3.34, 11.64, 7.92], "O19": [9.1, 4.64, 7.3], "O20": [7.46, 2.66, 12.8], "O21": [6.54, 5.25, 7.88], "O22": [13.2, 10.21, 4.97], "O23": [8.18, 12.1, 5.34], "O24": [5.1, 11.15, 14.1], "O25": [1.99, 13.04, 12.59], "O26": [9.39, 10.86, 3.08], "O27": [6.79, -0.34, 9.86], "O28": [14.45, 12.02, 3.42], "O29": [15.35, 8.89, 5.71], "O30": [7.23, 1.89, 3.49], "O31": [13.89, 7.13, 7.29], "O32": [3.27, 8.12, 13.86], "O34": [3.52, 1.01, 12.25], "O35": [1.16, 11.97, 9.38], "O36": [11.96, 11.32, 2.73], "O37": [5.19, 11.35, 10.0], "O39": [5.83, 7.54, 14.83], "O40": [6.32, 5.65, 4.99], "O41": [4.69, 14.27, 3.17], "O42": [6.38, 4.85, 14.82], "O44": [2.52, 10.63, 14.22], "O45": [1.07, 7.41, 4.23], "O46": [2.9, 8.19, 6.15], "O47": [2.62, 5.9, 0.49], "O48": [1.95, 8.1, 11.35], "O49": [2.64, 2.66, 6.18], "O50": [4.3, 9.24, 8.65], "O51": [3.76, -0.02, 6.27], "O52": [0.8, 14.49, 10.61], "O53": [5.49, 1.86, 7.72], "O54": [0.73, 8.69, 13.6], "O56": [-0.57, 10.83, 7.57], "O57": [8.24, 0.47, 14.24], "O58": [4.38, 4.46, 6.34], "O59": [1.07, 0.97, 4.35], "O60": [5.93, 12.48, 7.49], "O61": [3.3, 3.91, 13.57], "O62": [1.68, 3.81, 4.06], "O63": [4.25, 6.72, 7.84], "O64": [5.38, 3.85, 3.04], "O65": [5.44, 1.87, 1.34], "O66": [7.67, 4.86, 10.55], "O67": [0.76, 3.53, 14.4], "O68": [14.69, 14.28, 8.41], "O69": [2.0, 7.13, 8.98], "O70": [3.39, 13.11, 14.82], "O71": [7.44, 6.29, 12.92], "O72": [12.94, 9.62, 7.43], "O73": [0.68, 13.13, 6.89], "O74": [9.57, 2.68, 2.27], "O75": [5.07, 1.96, 5.05], "O76": [3.1, 1.33, 8.44], "O77": [3.0, 13.57, 10.19], "O78": [3.38, 6.01, 4.67], "O79": [10.89, 8.88, 1.99], "O80": [4.69, 13.05, 12.24], "O81": [1.37, 10.71, 11.75], "W82": [2.56, 4.46, 5.44], "W83": [3.3, 1.0, 10.18], "W84": [5.46, 5.91, 6.79], "W85": [8.32, 6.42, 11.24], "W86": [2.09, 9.39, 12.64], "W87": [6.67, 1.16, 9.11], "W88": [1.67, 1.93, 2.81], "W89": [12.96, 11.78, 4.17], "W90": [4.97, 11.15, 8.27], "W91": [3.83, 11.24, 15.28], "W92": [4.09, 1.6, 6.57], "W93": [13.67, 8.58, 6.16], "W95": [7.25, 1.82, 14.31], "W96": [1.03, 11.49, 7.55], "W98": [1.02, 12.78, 11.07], "W99": [5.48, 1.7, 3.13], "W100": [2.94, 8.29, 7.95], "W102": [7.38, 6.23, 14.75], "W103": [0.11, -0.33, 5.38], "W104": [3.71, 14.05, 13.25], "W105": [9.11, 3.47, 10.97], "W106": [2.33, 4.43, 14.84], "Co108": [5.19, 11.17, 12.01]}}, {"charge": "−4", "unpaired_electrons": 3, "carriers": "on or beside the defect", "lowest_of_the_charges_tried_at_fermi_levels": "above 2.20 eV", "formation_energy_in_r2scan_ev": 13.72, "correction_included_in_hse06_ev": 0.81, "bonds_of_the_added_Co": "O at 1.95, O at 1.99, O at 2.03, O at 2.06, O at 2.09 Å", "atoms_with_most_spin": [{"atom": "Co108", "spin": 2.74}], "unpaired_electrons_tried_in_either_method": [1, 3], "starts": {"HSE06": 1, "r²SCAN": 20}, "largest_force_ev_per_angstrom": 0.011, "relaxed_positions_of_atoms_that_moved_over_0.15_angstrom": {"O1": [1.76, 9.61, 8.14], "O2": [3.42, 2.05, 3.18], "O3": [6.25, 6.51, 2.02], "O4": [3.72, 9.88, 12.07], "O5": [7.03, 11.97, 12.36], "O6": [10.37, 3.83, 9.62], "O7": [5.21, 1.78, 10.11], "O8": [7.97, 2.33, 9.78], "O9": [10.27, 9.04, 4.82], "O10": [-1.21, -0.45, 4.24], "O12": [7.18, 7.51, 10.55], "O14": [9.98, 2.05, 11.6], "O15": [5.46, 0.93, 14.01], "O16": [12.59, 7.7, 5.05], "O17": [3.0, 7.37, 2.42], "O18": [3.35, 11.64, 7.87], "O19": [9.08, 4.58, 7.29], "O20": [7.33, 2.66, 12.84], "O21": [6.54, 5.27, 7.86], "O22": [13.18, 10.21, 4.97], "O23": [8.17, 12.07, 5.35], "O24": [5.02, 11.07, 14.05], "O25": [2.07, 13.05, 12.56], "O26": [9.37, 10.86, 3.09], "O27": [6.87, -0.24, 9.89], "O28": [14.43, 12.01, 3.41], "O29": [15.35, 8.86, 5.66], "O30": [7.26, 1.87, 3.49], "O31": [13.87, 7.13, 7.25], "O32": [3.2, 8.06, 13.88], "O34": [3.6, 1.03, 12.16], "O35": [1.27, 11.98, 9.44], "O36": [11.95, 11.29, 2.71], "O37": [5.15, 11.34, 9.99], "O39": [5.79, 7.52, 14.8], "O40": [6.33, 5.65, 4.97], "O41": [4.69, 14.26, 3.18], "O42": [6.37, 4.89, 14.87], "O44": [2.41, 10.6, 14.26], "O45": [1.07, 7.39, 4.26], "O46": [2.89, 8.23, 6.15], "O47": [2.62, 5.86, 0.51], "O48": [1.81, 8.13, 11.3], "O49": [2.66, 2.64, 6.12], "O50": [4.31, 9.23, 8.64], "O51": [3.88, 0.01, 6.37], "O52": [1.07, 14.45, 10.52], "O53": [5.61, 1.95, 7.67], "O54": [0.69, 8.57, 13.62], "O55": [9.65, 4.81, 12.04], "O56": [-0.54, 10.88, 7.67], "O57": [8.16, 0.43, 14.19], "O58": [4.4, 4.42, 6.33], "O59": [1.09, 0.95, 4.33], "O60": [5.96, 12.49, 7.52], "O61": [3.3, 3.9, 13.54], "O62": [1.7, 3.83, 4.02], "O63": [4.24, 6.72, 7.8], "O64": [5.38, 3.85, 3.05], "O65": [5.43, 1.88, 1.38], "O66": [7.74, 4.81, 10.48], "O67": [0.78, 3.48, 14.39], "O68": [14.72, 14.28, 8.39], "O69": [1.97, 7.14, 8.95], "O70": [3.39, 13.06, 14.82], "O71": [7.39, 6.2, 12.88], "O72": [13.02, 9.63, 7.44], "O73": [0.73, 13.15, 6.91], "O74": [9.59, 2.65, 2.25], "O75": [5.09, 1.97, 5.04], "O76": [3.22, 1.52, 8.42], "O77": [3.38, 13.74, 9.96], "O78": [3.39, 6.03, 4.73], "O79": [10.85, 8.85, 2.0], "O80": [4.75, 13.13, 12.33], "O81": [1.19, 10.74, 11.81], "W82": [2.57, 4.44, 5.43], "W84": [5.45, 5.9, 6.76], "W85": [8.27, 6.4, 11.22], "W86": [2.06, 9.41, 12.58], "W87": [6.76, 1.25, 9.1], "W88": [1.69, 1.91, 2.79], "W89": [12.93, 11.77, 4.14], "W90": [4.98, 11.15, 8.26], "W91": [3.77, 11.19, 15.25], "W92": [4.14, 1.65, 6.63], "W93": [13.67, 8.59, 6.13], "W95": [7.21, 1.81, 14.34], "W96": [1.08, 11.5, 7.57], "W98": [1.0, 12.75, 11.1], "W99": [5.5, 1.7, 3.17], "W100": [2.94, 8.3, 7.95], "W101": [3.2, 7.62, 0.5], "W102": [7.42, 6.25, 14.73], "W103": [0.12, -0.33, 5.38], "W104": [3.71, 14.07, 13.28], "W105": [9.27, 3.53, 10.86], "W106": [2.34, 4.4, 14.82], "Co108": [5.17, 11.18, 11.97]}}]}